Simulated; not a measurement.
{"formula": "Zn3Ga2Te6", "space_group": "C2", "property": "band gap under pressure", "method": {"name": "r²SCAN+rVV10, from cells of slightly less and more volume with the shape and atoms relaxed, at 0 K", "program": "dft", "known_error": "In our tests of r²SCAN on nine mostly stiff crystals without moments, the gap's dE/d ln V was on average 1.0 eV from the measured one and its dE/dP 7 meV per GPa, though a soft crystal's error per GPa can be many times that."}, "notes": ["The slopes leave out spin–orbit coupling, which can change them.", "The remaining notes are on the crystal's structure and ground state.", "Without spin–orbit coupling, a narrow gap in r²SCAN+rVV10 of a compound of Sb, Te, Hg or Tl can be too wide as well as too narrow.", "With spin–orbit coupling a gap in r²SCAN+rVV10 is usually too narrow, so it needn't be nearer the real one than the gap without."], "caution": "Some of these results are doubtful; see the notes after them.", "values": {"gap_slope_with_pressure_meV_per_GPa": 13.4, "gap_slope_with_log_volume_eV": -0.55, "least_direct_gap_slope_with_log_volume_eV": -2.02, "hydrostatic_bulk_modulus_GPa": 41.3}, "structure": {"cell": {"a": 13.479, "b": 5.98, "c": 8.471, "beta": 109.04}, "sites": [["Zn", "2a", 0, 0, 0], ["Zn", "4c", 0.1613, 0.5318, 0.8235], ["Ga", "4c", 0.1656, 0.5394, 0.3376], ["Te", "4c", 0.0012, 0.7962, 0.2714], ["Te", "4c", 0.1558, 0.261, 0.5751], ["Te", "4c", 0.1664, 0.2787, 0.0827]], "relaxed_in": "r²SCAN+rVV10", "starting_structure": "a calculated one from the Materials Project"}, "ground_state": {"method": "r²SCAN+rVV10", "program": "dft", "energy_above_hull_meV_per_atom": 12, "band_gap_eV": 1.09, "band_gap_with_spin_orbit_eV": 0.86, "magnetic_order": "none"}, "notes_on_the_results": {"notes": ["With 2% less and more volume (steps of 0.02 in ln V), and the shape and atoms relaxed, the pressure changes by +0.86 and −0.79 GPa, which is a bulk modulus of 41.3 GPa. Each 1% of volume changes a by 0.38%, b by 0.34% and c by 0.31%, and the angles too.", "The r²SCAN+rVV10 gap changes by +11 meV when squeezed and by −11 meV when stretched, so dE/d ln V is −0.55 eV and dE/dP is 13.4 meV per GPa.", "The least direct gap changes by +38 meV when squeezed and by −43 meV when stretched, so its dE/d ln V is −2.02 eV and its dE/dP is 49.1 meV per GPa.", "A slope of under 1 eV in the volume is within the method's error, so even its sign is unsure."]}, "run_times": {"this_property": ["r²SCAN+rVV10 relaxation in a fixed cell, 7 runs (11 atoms, 135 k-points): from 14 s (1 step) to 35 s (4 steps) on 16 vCPUs (AMD EPYC), summing to 2.8 min.", "r²SCAN+rVV10 single point with band energies, 3 runs (11 atoms, bands at 47 k-points): from 7 s to 11 s (both of those: 36 k-points) on 16 vCPUs (AMD EPYC), summing to 27 s.", "Together these used 52 vCPU-minutes."]}}